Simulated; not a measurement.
{"formula": "Sc4Ni2PdCu", "space_group": "R-3m", "property": "plasma frequency and Fermi velocity", "method": {"name": "r²SCAN", "program": "The DFT code and BoltzTraP2 26.3.1", "known_error": "In our tests on 28 metals, its plasma frequencies missed the measured ones by 13% in the median and were mostly too high, most of all in the magnets Fe and FeSn, at 1.7 and 2.6 times the measured."}, "notes": ["BoltzTraP2 interpolated the bands from 1248 irreducible k-points. The sums over the Fermi surface are at 300 K, without spin–orbit coupling. The plasma frequency is Drude's, unscreened. All electrons are taken to have one mean free path λ, which isn't calculated. Correlations that make electrons heavier are left out."], "structure": {"cell": {"a": 4.536, "c": 22.249}, "sites": [["Sc", "6c", 0, 0, 0.1264], ["Sc", "6c", 0, 0, 0.3764], ["Ni", "6c", 0, 0, 0.2508], ["Pd", "3a", 0, 0, 0], ["Cu", "3b", 0, 0, 0.5]], "relaxed_in": "r²SCAN", "starting_structure": "a calculated one from the Alexandria database"}, "values": {"plasma_frequency_eV": 5.0, "rms_fermi_velocity_1e5_m_per_s": 5.21, "resistivity_times_mean_free_path_1e-16_ohm_m2": 10.6, "lowest_plasma_frequency_eV": 4.97, "highest_plasma_frequency_eV": 5.02, "resistivity_times_mean_free_path_along_best_axis_1e-16_ohm_m2": 10.5, "resistivity_times_mean_free_path_along_worst_axis_1e-16_ohm_m2": 10.9}, "ground_state": {"method": "r²SCAN", "program": "dft", "energy_above_hull_meV_per_atom": 9, "magnetic_order": "none"}, "notes_on_the_results": {"notes": ["The plasma frequency is 5.02 eV in the ab plane and 4.97 along c, with a root mean square of 5.00. On their own k-mesh, these sums have 0.58 states per eV and atom at the Fermi level.", "The resistivity times λ is 10.5 × 10⁻¹⁶ Ω m² in the ab plane and 10.9 along c, with a harmonic mean of 10.6."]}, "run_times": {"this_property": ["r²SCAN single point with band energies (8 atoms, 392 k-points, bands at 58 k-points): 16 s on 4 vCPUs (AMD EPYC).", "r²SCAN single point with band energies, 6 runs (8 atoms, 392 k-points): from 8 s (bands at 396 k-points) to 15 s (bands at 1,248 k-points) on 16 vCPUs (AMD EPYC), summing to 71 s.", "BoltzTraP2, band interpolation and Boltzmann transport, 4 runs (8 atoms): from 4 s (5 bands, 58 irreducible k-points) to 12 s (6 bands, 1,248 irreducible k-points) on 4 vCPUs, summing to 29 s.", "Together these used 22 vCPU-minutes."]}}